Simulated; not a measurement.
{"formula": "Rb2MnVF6", "space_group": "Fm-3m", "property": "magnetocrystalline anisotropy and orbital moments", "method": {"name": "r²SCAN with spin–orbit coupling, by second variation with a local stand-in for r²SCAN's exchange–correlation kernel in the spins' response", "program": "dft", "known_error": "We haven't tested its orbital moments against measurements."}, "notes": ["In the calculated order, spins are opposed in all of the Mn–V pairs at 4.21 Å and in none of the Mn–Mn pairs at 5.96 Å. The real crystal's pattern can be another.", "The crystal and its order are cubic, so to second order in the coupling no direction is favoured. The fourth-order constant that is left isn't calculated.", "Orbital moments are means over a site's atoms, within atomic spheres, in second variation, and positive where parallel to the atom's spin.", "The finest k-mesh has 64 points, with 91 empty bands and a smearing of 0.05 eV.", "The remaining notes are on the crystal's structure and ground state.", "In our tests on five chlorides and bromides, the gap in r²SCAN with a U was up to 1.5 eV too narrow. We have tested no fluoride, whose gap may be several eV too narrow.", "r²SCAN+U can choose the wrong magnetic order, or give one to a crystal that really has none."], "values": {"anisotropy_constant_MJ_per_m3": null, "spin_magnetisation_T": 0.16, "orbital_moments_μB": {"spins along a": {"V": -0.027}}}, "structure": {"cell": {"a": 8.425}, "sites": [["Rb", "8c", 0.25, 0.25, 0.25], ["Mn", "4a", 0, 0, 0], ["V", "4b", 0.5, 0.5, 0.5], ["F", "24e", 0.2513, 0, 0]], "relaxed_in": "r²SCAN+U (U = 1.7 eV on Mn and 1 eV on V)", "starting_structure": "a calculated one from the Alexandria database"}, "ground_state": {"method": "r²SCAN+U", "program": "dft", "energy_above_hull_meV_per_atom": 2, "magnetic_order": "ferrimagnetic"}, "notes_on_the_results": {"notes": ["Spin–orbit coupling is added to the collinear state by second variation. In r²SCAN the spin moments within atomic spheres are Mn 4.23, V −2.25 μB. This calculation leaves out the U, so its moments and gap differ from the ground state's. Without spin–orbit coupling, and on a rough k-mesh, the gap is about 2.2 eV."]}, "run_times": {"this_property": ["r²SCAN single point with force-theorem magnetic anisotropy (10 atoms, 4×4×4 k-mesh, spin-polarised): 15 s on 4 vCPUs (Intel Xeon)."]}}